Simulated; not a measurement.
{"formula": "ScAsS", "space_group": "P4/nmm", "property": "optical response and colour of a metal", "method": {"name": "r²SCAN", "program": "dft", "known_error": "In our tests on 21 metals, its reflectance near 633 nm missed the measured one by 4 percentage points in the median, but by 19 to 28 in copper, TiN and AuAl₂, and in an earlier test by 38 in VN."}, "notes": ["The spectrum is that of independent particles, without local fields or spin–orbit coupling. The free electrons' damping isn't calculated, but taken as 0.1 eV. The transitions between bands are smeared by 0.1 eV, and their lifetimes, which would smooth peaks and dips, are left out.", "The lowest plasmon is taken as the first energy at which ε₁ rises through zero with an ε₂ under 2, or under 5 if that zero is sharp. The strongest peak of energy loss can lie far higher. Over 8 eV ε₁ often grazes zero, so the plasmon can be many eV wide, and another zero could have counted. Its energy hasn't been tested against measurement."], "values": {"unscreened_plasma_energy_of_free_electrons_eV": 5.44, "least_unscreened_plasma_energy_over_polarisations_eV": 0.47, "polarisation_of_plasmon_and_onset": "across c", "lowest_plasmon_eV": 19.49, "interband_onset_eV": null, "reflectance_percent": {"450 nm": 43, "550 nm": 50, "633 nm": 46, "650 nm": 47}, "permittivity_at_633_nm": {"ε1": 3.4, "ε2": 12}, "dip_in_reflectance": {"wavelength_nm": 410, "reflectance_percent": 40}, "interband_ε2": {"0.5 eV": 1.9, "0.75 eV": 1.2, "1 eV": 3.8, "1.25 eV": 3.6, "1.5 eV": 13, "2 eV": 12, "3 eV": 9.8, "5 eV": 9.6}, "colour_CIELAB": {"L*": 75, "a*": -3, "b*": 6, "C*": 7}, "sunlight_absorbed_by_an_opaque_piece_percent": 46, "daylight_through_a_10_nm_film_percent": 31, "width_of_hyperbolic_range_eV": 1.02, "absorption_of_a_small_sphere_in_water_um2_per_um3": {"400 to 700 nm": 16, "700 to 1350 nm": 5.8}, "mean_interband_ε2_from_800_to_2500_nm": 4.1}, "structure": {"origin_choice": 2, "cell": {"a": 3.678, "c": 8.068}, "sites": [["Sc", "2c", 0.25, 0.25, 0.2925], ["As", "2a", 0.75, 0.25, 0], ["S", "2c", 0.25, 0.25, 0.6239]], "relaxed_in": "r²SCAN", "starting_structure": "a calculated one from the Alexandria database"}, "ground_state": {"method": "r²SCAN", "program": "dft", "energy_above_hull_meV_per_atom": 59, "magnetic_order": "none"}, "notes_on_the_results": {"notes": ["A reflectance is a flat surface's at normal incidence, and the colour is that of its mirror reflection in daylight. They and ε are means over polarisations. The film is free-standing, and the sunlight is AM1.5G. The sphere is far smaller than the wavelength, and a value for a range is a mean over photon energy. The dip is the lowest clear local minimum from 390 to 750 nm, and its place is only rough.", "The crystal is so anisotropic that the film is calculated from the whole tensor of ε, and not from its mean. The film's value is the daylight that passes through flat grains which are much wider than the wavelength, averaged over all their orientations, for unpolarised light that falls face on. A single crystal 10 nm thick would pass 27 to 36%, depending on its orientation. A film whose grains are far smaller than its thickness would pass 32%, by Bruggeman's effective medium. We haven't tested either model of the grains against a measured film, and grains of a size between them can give a value outside both.", "The free electrons' plasma energy is 5.44 eV (6.7 across c and 0.5 along c). The plasmon is given for light polarised across c, where the crystal conducts best. That polarisation's ε₁ first rises through zero at 1.39 eV, but with an ε₂ of 8.9 that is too damped to count as a plasmon. The lowest zero that is sharp, or has little loss, is the plasmon at 19.49 eV.", "Up to 8 eV, the mean ε₂ of the transitions between bands has local peaks of 15 at 1.6 eV and 16 at 3.6 eV. For light polarised across c, the ε₂ of the transitions between bands is already over 1 at 0.3 eV, the lowest energy that is looked at, so no onset is given. A clear window, in which it stays under 1 just above the plasmon, is looked for only where the plasmon lies under 5 eV.", "At 633 nm, by axis, ε is −1.9 + 15i across c and 14 + 5.3i along c. Depending on the polarisation, it reflects 51% across c and 36% along c, a contrast of 16 points by the unrounded values.", "Between 0.5 and 5 eV, a small sphere of it in water absorbs with its most prominent peak at 1.34 eV, where its cross-section for each volume is 17 μm² per μm³ and ε is −4.2 + 6.0i for the polarisation that absorbs most. By 5 eV that cross-section has risen further, to 48. The sphere's plasmon needs ε₁ near −3.5 and a small ε₂.", "From 0.3 eV, the lowest energy that is looked at, to 1.32 eV the crystal is hyperbolic: ε₁ is negative for one polarisation and positive for another, and in both larger in size than ε₂. The loss matters least at 0.77 eV, where ε is −72 + 10i across c and 20 + 2.7i along c. Its upper end is set by the negative ε₁, and just beyond it ε is −5.1 + 5.6i across c."]}, "run_times": {"this_property": ["r²SCAN single point with independent-particle optics (6 atoms, 294 k-points, 43 empty bands): 6.1 min on 4 vCPUs (AMD EPYC)."]}}